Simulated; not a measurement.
{"formula": "Sr4Zn3F14", "space_group": "P-62m", "property": "surface energy and band edges", "of": {"face": "(1 1 -2 0)", "terminations": ["2 F, with 2 F at 0.08 Å and Sr4F2 at 0.90 Å beneath it as cut", "F, with F at 0.17 Å and 2 Zn at 0.25 Å beneath it as cut"]}, "method": {"name": "r²SCAN on a slab, with HSE06 for the band edges that are marked so", "program": "dft", "known_error": "In our tests on ten faces, ionisation energies were on average 0.4 eV off in HSE06 and 0.8 in r²SCAN, and up to 1.1 and 1.7 too low (MgO), and seven faces' affinities 0.3 and 0.4 eV off on average, and up to 0.9 and 1.2; the surface energy is untested."}, "notes": ["Those differ slightly, which adds to the error of any difference between the runs, and can by itself fail a check.", "The band edges are the crystal's own, and leave out the face's states in the gap, which either side may hold.", "The slab's two sides differ, so its energy and stress are their means, and any pair of numbers is in the order of the terminations.", "The slab is bare and stoichiometric. A learned potential (PET-OMat) chose its cut and starting positions, from which r²SCAN relaxed it, with its middle held. A reconstruction may have been missed.", "The remaining notes are on the crystal's structure and ground state.", "The gap of a halide in r²SCAN is typically 25 to 35% too narrow, by our tests."], "values": {"mean_surface_energy_J_per_m2": 0.65, "ionisation_energy_eV": [7.59, 8.36], "electron_affinity_eV": [1.94, 2.71], "ionisation_energy_hse06_eV": [8.94, 9.67], "electron_affinity_hse06_eV": [1.53, 2.26], "filled_surface_states_above_valence_top_eV": 0.87, "mean_tensile_surface_stress_averaged_over_directions_N_per_m": 0.4, "outer_atoms_move_out_from_slab_middle_A": [{"F": -0.1}, {"F": -0.24}]}, "structure": {"cell": {"a": 6.763, "c": 7.115}, "sites": [["Sr", "2c", "1/3", "2/3", 0], ["Sr", "2e", 0, 0, 0.2382], ["Zn", "3g", 0.4582, 0, 0.5], ["F", "2d", "1/3", "2/3", 0.5], ["F", "3f", 0.7333, 0, 0], ["F", "3g", 0.7586, 0, 0.5], ["F", "6i", 0.3903, 0, 0.2325]], "relaxed_in": "r²SCAN", "starting_structure": "a measured one from the Crystallography Open Database", "slab": {"atoms": 126, "thickness_A": 20.3, "surface_cell": {"a": 7.11, "b": 11.71, "gamma": 90.0}}}, "ground_state": {"method": "r²SCAN", "program": "dft", "energy_above_hull_meV_per_atom": 6, "magnetic_order": "none"}, "notes_on_the_results": {"notes": ["Relaxing forms new Zn–F bonds of 2.03 Å in place of severed ones.", "The cut breaks 12.0 Sr–F (2.51 to 2.66 Å) and 6.0 Zn–F (1.97 to 2.03 Å) bonds per nm², besides 2.4 Zn–F (2.69 Å) contacts, for the two new faces together.", "The remaining notes are on the crystal's structure and ground state.", "The crystal's relaxation began in space group Cm with 21 atoms in the primitive cell, and ended within 0.03 Å of the higher symmetry of space group P-62m."]}, "run_times": {"this_property": ["The learned potential PET-OMat, first guess at the structure, which DFT may not use (21 atoms): 11 s on 4 vCPUs (Intel Xeon).", "The learned potential PET-OMat, screening and relaxations of candidate slabs, 4 runs (at most 128 atoms): from 45 s (1 face) to 8.3 min (13 faces) on 16 vCPUs, summing to 12 min.", "r²SCAN single point, 16 runs: from 15 s (21 atoms, 72 k-points) to 8.9 min (126 atoms, 36 k-points, cell with vacuum) on 16 vCPUs (AMD EPYC), summing to 29 min.", "r²SCAN single point, 5 runs: from 22 s (21 atoms, 36 k-points) to 37 s (42 atoms, 4 k-points, cell with vacuum) on 4 vCPUs (AMD EPYC), summing to 2.4 min.", "r²SCAN relaxation in a fixed cell, 6 runs (cell with vacuum): from 51 s (42 atoms, 9 k-points, 9 steps) to 3.1 min (126 atoms, 6 k-points, 8 steps) on 16 vCPUs (AMD EPYC), summing to 9.0 min.", "r²SCAN single point with band energies, 3 runs (cell with vacuum): from 76 s (63 atoms, 9 k-points, bands at 20 k-points) to 3.9 min (126 atoms, 6 k-points, bands at 14 k-points) on 16 vCPUs (AMD EPYC), summing to 6.9 min.", "r²SCAN single point with band energies (21 atoms, 3×3×3 k-mesh, bands at 1 k-point): 18 s on 4 vCPUs (AMD EPYC).", "HSE06 single point with band energies (21 atoms, 3×3×3 k-mesh, bands at 4 k-points): 50 s on 16 vCPUs (AMD EPYC).", "HSE06 single point, 3 runs (4 k-points, cell with vacuum): from 12 min (42 atoms) to 99 min (84 atoms) on 16 vCPUs (AMD EPYC), summing to 2.1 h.", "r²SCAN single point, 2 runs (63 atoms, cell with vacuum): 70 s (9 k-points) and 4.8 min (64 k-points) on 16 vCPUs (AMD EPYC).", "Together these used 51 vCPU-hours.", "These runs were for 6 cuts of its faces together."]}}